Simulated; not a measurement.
{"formula": "NiSc7I12", "space_group": "R-3", "property": "Bader charges", "method": {"name": "r²SCAN+rVV10, with Bader's analysis of the density", "program": "our DFT code", "known_error": "In our tests on over 100 crystals, our DFT code's and VASP's mean charges of an element differed by 0.01 e in the median, and by about 0.3 e at most, in perchlorates, where our DFT code's match a calculation with all the electrons."}, "notes": ["A Bader charge is not an oxidation state: in a salt it's usually smaller, and in an alloy it also counts how the atoms share the space.", "Our own script averages the atoms' charges, and gives any maximum of the density on a bond between two like atoms of a non-metal or metalloid to those atoms.", "The values leave out spin–orbit coupling.", "The remaining notes are on the crystal's structure and ground state.", "Without a U, the gap in r²SCAN+rVV10 of a compound with moments on an open d shell can be several times too narrow.", "r²SCAN+rVV10 can choose the wrong magnetic order, or give one to a crystal that really has none."], "caution": "The crystal's structure or ground state is in some doubt; see the notes after the results.", "values": {"mean_charges_e": {"Ni": -2.76, "Sc": 1.59, "I": -0.7}, "mean_basin_volumes_Å3": {"Ni": 29.9, "Sc": 12.4, "I": 43.6}}, "structure": {"cell": {"a": 14.834, "c": 10.084}, "sites": [["Ni", "3a", 0, 0, 0], ["Sc", "3b", 0, 0, 0.5], ["Sc", "18f", 0.0432, 0.1525, 0.8606], ["I", "18f", 0.0225, 0.5865, 0.6621], ["I", "18f", 0.0527, 0.1822, 0.3344]], "relaxed_in": "r²SCAN+rVV10", "starting_structure": "a calculated one from the Materials Cloud three-dimensional crystals database, as copied in the data set Massive Atomic Diversity"}, "ground_state": {"method": "r²SCAN+rVV10", "program": "our DFT code", "energy_above_hull_meV_per_atom": 0, "magnetic_order": "antiferromagnetic", "kind_of_order_is_decided_in_this_method": false}, "notes_on_the_results": {"notes": ["The remaining notes are on the crystal's structure and ground state.", "The magnetic order is undecided, since the lowest states are too close to rank with confidence. The spins lie 9.2 Å or more apart and hardly couple, so they would be paramagnetic at all but the lowest temperatures.", "The ground state's band edges weren't searched for again with spin–orbit coupling, so its gap with that may be too wide."]}, "run_times": {"this_property": ["Our DFT code, r²SCAN+rVV10 single point with Bader charges (40 atoms, 32 k-points, spin-polarised): 12 min on 16 vCPUs (AMD EPYC)."]}}